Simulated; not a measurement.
{"formula": "C10H20MnO12", "space_group": "P-1", "property": "refractive index and optical absorption", "method": {"name": "r²SCAN+U+rVV10 by independent particles, moved to HSE06's gap, without excitons, local fields, phonons or spin–orbit coupling", "program": "dft", "known_error": "We have no test on magnets, and in our tests on 54 other crystals with direct gaps over 1.2 eV, it missed the refractive index measured below the gap by 3% on average."}, "notes": ["In a magnet one shift for all transitions is crude, and those within an ion's own shell, which colour many such crystals, are missing.", "The onsets share the error of HSE06's gap. We have no test on such salts of divalent manganese, and in our tests on ten ionic halides without moments, to which it gave 4 to 6 eV, HSE06 was 1.1 to 2.6 eV narrower than the measured band gap.", "Coordinates of k are in the reciprocal axes of the conventional cell.", "The remaining notes are on the crystal's structure and ground state.", "In our tests on oxides of divalent Mn or Ni, the gap in r²SCAN with a U was mostly too narrow, by up to 1.8 eV.", "r²SCAN+U+rVV10 can choose the wrong magnetic order, or give one to a crystal that really has none."], "caution": "The crystal's structure or ground state is in some doubt; see the notes after the results.", "values": {"refractive_index_at_long_wavelengths": 1.64, "electronic_permittivity": 2.7, "refractive_index_at_589_nm": 1.67, "refractive_index_at_589_nm_by_polarisation": {"at 50° from a": 1.52, "at 31° from c": 1.72, "at 33° from b": 1.76}, "birefringence_at_long_wavelengths": 0.221, "birefringence_at_589_nm": 0.245, "abbe_number": 32, "onset_of_direct_absorption_at_1_per_μm_eV": 4.25, "onset_above_band_gap_eV": 0.0, "onset_of_direct_absorption_at_10_per_μm_eV": 4.62, "direct_absorption_at_589_nm_per_μm": 0, "efficiency_of_an_ideal_solar_cell_0.5_μm_thick_by_direct_absorption_percent": 0.0}, "structure": {"cell": {"a": 5.408, "b": 6.358, "c": 11.386, "alpha": 101.62, "beta": 93.28, "gamma": 107.26}, "sites": [["Mn", "1a", 0, 0, 0], ["H", "2i", 0.0071, 0.129, 0.7907], ["H", "2i", 0.1216, 0.7161, 0.7126], ["H", "2i", 0.1787, 0.1889, 0.4233], ["H", "2i", 0.2237, 0.689, 0.0455], ["H", "2i", 0.3019, 0.2559, 0.8494], ["H", "2i", 0.2931, 0.0695, 0.5899], ["H", "2i", 0.3487, 0.7621, 0.9327], ["H", "2i", 0.3546, 0.1428, 0.2018], ["H", "2i", 0.3559, 0.3714, 0.1643], ["H", "2i", 0.4427, 0.7355, 0.456], ["C", "2i", 0.0679, 0.6219, 0.6192], ["C", "2i", 0.1009, 0.3243, 0.4578], ["C", "2i", 0.1695, 0.4473, 0.5775], ["C", "2i", 0.3752, 0.7762, 0.2766], ["C", "2i", 0.4451, 0.2344, 0.6196], ["O", "2i", 0.1505, 0.1264, 0.8484], ["O", "2i", 0.1891, 0.7401, 0.9717], ["O", "2i", 0.275, 0.9329, 0.2965], ["O", "2i", 0.3362, 0.4093, 0.6595], ["O", "2i", 0.3493, 0.212, 0.1326], ["O", "2i", 0.34, 0.6341, 0.1771]], "relaxed_in": "r²SCAN+U+rVV10 (U = 1.7 eV on Mn)", "starting_structure": "a measured one from the Crystallography Open Database"}, "ground_state": {"method": "r²SCAN+U+rVV10", "program": "dft", "energy_above_hull_meV_per_atom": 127, "magnetic_order": "ferromagnetic", "kind_of_order_is_decided_in_this_method": false}, "notes_on_the_results": {"notes": ["Every transition is moved up by 0.88 eV, which makes the least direct gap 4.25 eV, as in HSE06. That is also its band gap.", "The transition across r²SCAN+U+rVV10's least direct gap, at the zone-boundary point k = (0.5, −0.5, 0.5), is allowed: its Kane energy 2|p|²/m is 1.17 eV, as a mean over polarisations. That is summed over the 2 transitions within about 0.03 eV of the lowest.", "Some polarisation reaches 1 per μm at 4.25 eV, and at 5.25 eV all of them do, a spread of 1.00 eV. The first polarisation lies at 43° from b and the last at 41° from c, 49° apart.", "Up to 11 eV, the mean ε₂, smoothed by 0.1 eV, has 5 peaks, of which the lowest in energy and the most prominent are 0.79 at 4.7 eV, 2.2 at 5.8 eV, 1.5 at 7.1 eV and 1.7 at 7.8 eV.", "The remaining notes are on the crystal's structure and ground state.", "Its volume ends 6% smaller than in the measured structure from which it began. The calculation leaves out thermal and zero-point expansion.", "The magnetic order is undecided, since the lowest states are too close to rank with confidence."]}, "run_times": {"this_property": ["HSE06 single point with band energies (43 atoms, 18 k-points, bands at 6 k-points, spin-polarised): 40 s on 16 vCPUs (AMD EPYC).", "r²SCAN+U+rVV10 single point with independent-particle optics (43 atoms, 144 k-points, 176 bands, k·p interpolation between the k-points, spin-polarised): 1.9 min on 16 vCPUs (AMD EPYC).", "r²SCAN+U+rVV10 single point with independent-particle optics (43 atoms, 144 k-points, 1 k-point for the optics, 63 empty bands, spin-polarised): 71 s on 16 vCPUs (AMD EPYC).", "Together these used 61 vCPU-minutes."]}}